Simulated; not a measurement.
{"what": "Modifying a surface, as before an etch: added O, on bare Ge(100), with buckled dimers (p(2×2))", "coverage": "4 O atoms in the cell, which is 3.1 per nm², or 1/2 for each (1×1) cell of the unreconstructed face", "series": "The coverage changes, through 1, 2, 4, 8, 12, 16 and 24 in the cell.", "method": "Plane-wave PAW DFT in our DFT code, with a smooth cutoff centred on 570 eV, a Γ-centred 3×3 mesh, a dipole correction, and Gaussian smearing of 0.02 eV, extrapolated to zero. Slabs and gases were relaxed in r²SCAN+rVV10. RPBE, rev-vdW-DF2 and HSE06 are single points on the r²SCAN+rVV10 structures and lattice, and of those only rev-vdW-DF2 has dispersion. The cell keeps the untreated lattice, so a modified layer can be strained. Energies have no zero-point, thermal or spin–orbit terms, and none is a barrier. Each slab's energy had a search for lower electronic states, spin-polarised ones included (a lighter one in HSE06). Each gas is the lowest of a few shapes, in each functional's own lowest spin, which needn't be the measured ground state.", "starting_surface": "Ge₅₆H₁₆, over 128.0 Å². The slab was cut from the bulk crystal, with 7 atomic layers and an H-capped back. The lowest 2 layers and their H are held. The p(2×2) buckling stands in for the real face's closely related c(4×2).", "search": "Basin hopping with short anneals, on the learned potentials PET-MAD-XS and PET-MAD-S (1.6), which have no spin, tried 5,151 structures, with the added atoms on the surface, in its bonds and beneath it. From the lowest, 200 more were tried on another learned potential. The lowest structures with other added elements were also tried here, first on a learned potential. The surface's own atoms could move, but none was added or lost. A structure didn't count if a molecule had come off, if two like added atoms had bonded, if one lay among the held atoms, or if it stood over 6 Å above the starting top. DFT calculated 18 of them and relaxed 14, with PET-MAD-S choosing the optimiser's steps. The lowest in this cell needn't be the real surface's form, nor one that it can reach.", "known_errors": "This kind's check against measurements passed for structures, and missed for energies and levels. In r²SCAN+rVV10, 25 bond lengths of adatoms on metals, Si and Ge were off by a mean 1.3% (0.03 Å), and the commonest site was right in all 30 layers, though for I on Ni(100) the lowest structure was a rebuilt one, and not the measured overlayer. It overbound H, O, Cl and I on metals by a mean 12% of the bond to the free atom (0.41 eV in 14 cases, against a mark of 8%), and by 28% in the four with a halogen. On those 14, rev-vdW-DF2 erred by 12% and RPBE by 5%. They take the lowest calculated coverage, which can be below the measured one. In r²SCAN+rVV10, eight changes of a work function, ionisation energy or electron affinity were off by a mean 38% (0.51 eV, against a mark of 25%), and 11 of 12 measured signs were right. The largest error was 87% (2.6 eV), for O on diamond, where the search found a rebuilt layer that the real surface needn't have. No binding energy was checked on a semiconductor. Against nine measured enthalpies of reactions among main-group gases, the bare electronic energies were off by a mean 2% (0.16 eV) in r²SCAN+rVV10, 8% in RPBE, 5% in rev-vdW-DF2 and 2% in HSE06. Against four of tungsten's fluorides, which also lack spin–orbit coupling, r²SCAN+rVV10 overbound by a mean 7% (0.9 eV). Removal energies haven't been checked against measurements, and aren't etch rates. They can jump by several eV between coverages, with how well the hole heals. Of about 1,600 whose remaining atoms another calculation also reached, a fifth were over 10% lower with the rest in its lowest known form. RPBE's removal energies can be far below the others'. In one test each on Si, TiN and HfO₂, relaxing the slabs in RPBE at its own volume raised them by 1, 5 and 19% (up to 0.65 eV), which closed under a fifth of that difference. A second search, twice as hard and from another seed, ended over 0.05 eV a cell above or below the first in 3 of 78 plain overlayers, and in 33 of 76 rebuilt layers. Those 33 differed by a median 3% of the mean reaction energy (0.04 eV), and four by over 10%. On the same structures and one k-point, VASP differed from our DFT code by a mean 0.7% in both 173 reaction energies (0.01 eV) and 100 removal energies (0.03 eV). Lower structures can still have been missed. A rebuilt layer's shift of levels depends on the structure that its search ended in, which all the methods share. In 76 such layers a second search moved it by a mean 22% (0.24 eV) in r²SCAN+rVV10, and by up to 2 eV, with a change of sign. It moved 78 plain overlayers' shifts by a mean 4%, and seven of those by 0.05 to 0.5 eV.", "lowest_structure_in_r²SCAN+rVV10": "Back bonds broken in the cell: 5. Added atoms that lie beneath a neighbour: 2. Atoms other than H, N, O, S and halogens that lie over 1.2 Å from the starting places that they best match: 1 Ge (up to 1.8 Å; 1 lifted by over 1.5 Å, and at most 1.7).", "reaction_energies_eV (negative is downhill)": [{"reaction": "1/2 O₂(g) → O(surface)", "mean_from_the_starting_surface": {"r²SCAN+rVV10": -2.64, "RPBE": -2.24, "rev-vdW-DF2": -2.62, "HSE06": -2.44}, "methods_on_its_sign": "they agree", "mean_from_2_to_4_in_the_cell": {"r²SCAN+rVV10": -2.69, "RPBE": -2.47, "rev-vdW-DF2": -2.8, "HSE06": -2.52}}, {"reaction": "O(g) → O(surface)", "mean_from_the_starting_surface": {"r²SCAN+rVV10": -5.47, "RPBE": -5.14, "rev-vdW-DF2": -5.7, "HSE06": -5.15}, "methods_on_its_sign": "they agree"}, {"reaction": "H₂O(g) → O(surface) + H₂(g)", "mean_from_the_starting_surface": {"r²SCAN+rVV10": -0.15, "RPBE": 0.12, "rev-vdW-DF2": -0.2, "HSE06": 0.18}, "methods_on_its_sign": "they disagree, though the two with dispersion agree"}], "taking_off_an_atom": {"about": "The energy to take one atom of the surface into the gas, alone or with ligands from within 5 Å. PET-MAD-S ranked up to 12 unlike atoms that have enough within that reach, mostly with only their own and the nearest others, and DFT relaxed what the easiest of those left behind. That had no further search, so each value is an upper bound on its reaction's energy in this cell. A lone atom was taken from a modified site. Bonds and moves are net changes, since a like atom can drop into the hole. Only these products were tried.", "from_this_surface": [{"leaves_as": "Ge(g)", "its_unpaired_electrons_in_r²SCAN+rVV10": 2, "energy_eV": {"r²SCAN+rVV10": 4.39, "RPBE": 3.4, "rev-vdW-DF2": 3.92, "HSE06": 4.1}, "methods_on_the_sign": "they agree", "bonds_cut": {"Ge–Ge": 2, "Ge–O": 1}, "net_bonds_gained_by_the_rest": {"Ge–O": 2}, "atoms_tried": 6, "largest_move_of_the_rest_Å": 1.71}, {"leaves_as": "GeO(g)", "its_unpaired_electrons_in_r²SCAN+rVV10": 0, "energy_eV": {"r²SCAN+rVV10": 2.72, "RPBE": 1.7, "rev-vdW-DF2": 2.32, "HSE06": 2.44}, "methods_on_the_sign": "they agree", "bonds_cut": {"Ge–O": 3}, "net_bonds_gained_by_the_rest": {"Ge–O": 1}, "its_ligands": "It had 1 of its 1 ligand already.", "atoms_tried": 12, "largest_move_of_the_rest_Å": 1.47}], "from_the_starting_surface": [{"leaves_as": "Ge(g)", "its_unpaired_electrons_in_r²SCAN+rVV10": 2, "energy_eV": {"r²SCAN+rVV10": 5.17, "RPBE": 4.04, "rev-vdW-DF2": 4.58, "HSE06": 4.93}, "methods_on_the_sign": "they agree", "bonds_cut": {"Ge–Ge": 3}, "atoms_tried": 4, "largest_move_of_the_rest_Å": 0.74}]}, "the_modified_layer": {"about": "All in r²SCAN+rVV10, as means over each group. For the surface's own atoms, two numbers are the values before and after the modification. Bonds are judged by distance. A back bond joins two of the starting surface's atoms, other than H and terminal groups, and counts as broken once it's 25% longer or another atom has gone into it. ICOHP (more negative for a stronger covalent bond, and not a bond energy) and the bond order ICOBI come from our DFT code's own, still provisional projection, and compare only between bonds of the same elements. Bader's charges are left out where their basins are in doubt. Löwdin's depend on the projection, and show only trends.", "added_atoms": [{"atoms": "2 O, bonded to 3 Ge, with at least one of those over 0.6 Å above it", "height_over_those_Å": -0.09, "Bader_charge_e": -1.3, "Löwdin_charge_e": -0.69, "O–Ge": {"length_Å": 1.952, "range_Å": [1.82, 2.1], "ICOHP_eV": -4.93, "ICOBI": 0.59}}, {"atoms": "2 O, bonded to 2 Ge", "height_over_those_Å": 0.26, "Bader_charge_e": -1.29, "Löwdin_charge_e": -0.71, "O–Ge": {"length_Å": 1.784, "range_Å": [1.74, 1.82], "ICOHP_eV": -7.28, "ICOBI": 0.88}}], "lowest_and_highest_added_atom_over_the_starting_top_Å": [-1.09, 0.66], "mean_distance_to_the_nearest_like_added_atom_Å": {"O": 2.68}, "the_surface's_atoms": [{"atoms": "3 Ge, bonded to 1 O of the added atoms", "rise_Å": 0.06, "Bader_charge_e": [0.02, 0.64], "change_of_Löwdin_charge_e": 0.43, "back_bonds_an_atom": {"before": 3.3, "kept": 2.3, "broken": 1.0}, "kept_back_bonds": {"to": "Ge", "length_Å": [2.492, 2.502], "ICOHP_eV": [-4.85, -4.84], "ICOBI": [0.865, 0.833]}}, {"atoms": "2 Ge, bonded to 2 O of the added atoms", "rise_Å": 0.16, "Bader_charge_e": [0.02, 1.1], "change_of_Löwdin_charge_e": 0.77, "back_bonds_an_atom": {"before": 3.5, "kept": 1.5, "broken": 2.0}, "kept_back_bonds": {"to": "Ge", "length_Å": [2.499, 2.577], "ICOHP_eV": [-4.73, -4.49], "ICOBI": [0.835, 0.762]}}, {"atoms": "1 lifted Ge, bonded to 3 O of the added atoms", "rise_Å": 1.65, "Bader_charge_e": [0.03, 1.33], "change_of_Löwdin_charge_e": 0.61, "back_bonds_an_atom": {"before": 3.0, "kept": 0.0, "broken": 3.0}}], "broken_back_bonds_in_the_cell": 5}, "levels_eV": {"about": "The edges are the highest filled and lowest empty levels on the mesh, from the vacuum over the top face. The whole slab's are often states of its untreated back. They are a thin slab's, which may be surface states, and aren't the bulk's ionisation energy or electron affinity.", "edges": {"r²SCAN+rVV10": {"before": {"whole_slab": [-4.97, -4.65]}, "after": {"whole_slab": [-5.06, -4.31]}}, "HSE06": {"before": {"whole_slab": [-5.07, -4.41]}, "after": {"whole_slab": [-5.19, -4.07]}}}, "rise_of_the_vacuum_level_over_the_held_atoms'_potential": {"r²SCAN+rVV10": 0.09, "RPBE": 0.07, "rev-vdW-DF2": 0.06, "HSE06": 0.11}}, "other_structures": {"others_that_r²SCAN+rVV10_relaxed_to_within_0.01_to_0.2_eV_a_cell": 2, "some_with_other_sites_or_bonds (which needn't be the next lowest)": [{"r²SCAN+rVV10_energy_above_this_one_eV_a_cell": 0.17, "added_atoms": "2 O bonded to 3 Ge, with at least one of those over 0.6 Å above it; 1 O bonded to 2 Ge; 1 O bonded to 2 Ge, with at least one of those over 0.6 Å above it. Broken bonds of the surface's own: 5."}]}, "structure": {"about": "Relaxed in r²SCAN+rVV10, in Cartesian Å, and without its 48 deepest atoms.", "cell": [[11.313, 0.0, 0.0], [0.0, 11.313, 0.0], [0.0, 0.0, 29.0]], "added": ["O 4.03 1.42 12.34", "O 1.17 10.01 11.98", "O 3.96 9.90 11.50", "O 5.78 0.11 10.58"], "others": ["Ge 5.11 0.03 12.51", "Ge 2.53 8.82 12.25", "Ge 2.86 2.75 11.99", "Ge 8.95 7.96 11.69", "Ge 7.92 3.12 11.63", "Ge 0.27 11.01 10.88", "Ge 10.64 6.28 10.81", "Ge 6.30 4.87 10.80", "Ge 1.52 7.22 10.17", "Ge 4.12 4.05 10.10", "Ge 7.24 7.03 10.10", "Ge 1.57 1.60 10.08", "Ge 9.70 4.12 10.07", "Ge 9.73 9.70 10.04", "Ge 7.00 1.44 9.91", "Ge 4.54 10.23 9.81", "Ge 2.81 5.65 8.73", "Ge 5.75 8.41 8.67", "Ge 11.29 2.83 8.66", "Ge 8.47 11.28 8.61", "Ge 0.07 8.50 8.59", "Ge 2.81 0.10 8.53", "Ge 5.59 2.82 8.49", "Ge 8.51 5.64 8.49"]}, "run_times": ["r²SCAN+rVV10 relaxation of the starting surface in our DFT code, with other functionals' single points (72 atoms): 644 s on 16 vCPUs (AMD EPYC).", "r²SCAN+rVV10 relaxations of a gas in our DFT code, with other functionals' single points, 6 runs (1 to 3 atoms): 29 to 800 s each on 8 vCPUs (AMD EPYC).", "relaxations with the treatment undone, on the learned potential PET-MAD-S (1.6): 29 s on 16 vCPUs (AMD EPYC).", "r²SCAN+rVV10 relaxations of the surfaces that products leave behind, in our DFT code, with other functionals' single points (71 atoms): 2,861 s on 16 vCPUs (AMD EPYC).", "HSE06 single points in our DFT code, from r²SCAN+rVV10's states (71 atoms): 132 s on one H200.", "basin hopping on the learned potentials PET-MAD-XS and PET-MAD-S (1.6), 2 runs (76 atoms): 633 to 814 s each on 16 vCPUs (AMD EPYC).", "random changes to structures, with no calculation: 6 s on 4 vCPUs (AMD EPYC).", "relaxations with a learned potential, and not DFT, 2 runs (76 atoms): 2 to 19 s each on one shared H100.", "r²SCAN+rVV10 relaxations of a coverage's candidates in our DFT code, with other functionals' single points (76 atoms): 3,502 s on 32 vCPUs (AMD EPYC).", "r²SCAN+rVV10 relaxations of the surfaces that products leave behind, in our DFT code, with other functionals' single points (74 atoms): 2,537 s on 32 vCPUs (AMD EPYC).", "HSE06 single points in our DFT code, from r²SCAN+rVV10's states (76 atoms): 121 s on one H100."]}